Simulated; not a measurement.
{"formula": "Rb2SnBr6", "space_group": "Fm-3m", "property": "the gap and the moments in a hybrid functional", "method": {"name": "a hybrid functional, starting from the crystal as relaxed in r²SCAN+rVV10", "program": "dft", "settings": {"hybrid": "B3LYP"}, "run_in": "B3LYP", "as_run": ["The DFT code calculated the crystal as relaxed in r²SCAN+rVV10, with no atom moved, in B3LYP, which has 20% exact exchange at every range, with parameters fitted to molecules."], "in_general": "Bands and any moments are made self-consistent in the hybrid from the ground state's magnetic order, with atoms held and without spin–orbit coupling. The less a crystal screens, the more exact exchange it needs. In our tests against 125 nonmagnetic solids' measured gaps, HSE06 was mostly nearer where PBE0 gave under 5 eV, which averaged 0.5 too wide. PBE0 was nearer above. Beyond 6.5 eV both fell short. The DFT code gives the levels and the moments, and our own scripts find the band edges among them."}, "notes": ["The DFT code calculated the crystal as relaxed in r²SCAN+rVV10, with no atom moved, in B3LYP, which has 20% exact exchange at every range, with parameters fitted to molecules."], "structure": {"cell": {"a": 10.588}, "sites": [["Rb", "8c", 0.25, 0.25, 0.25], ["Sn", "4a", 0, 0, 0], ["Br", "24e", 0.2468, 0, 0]], "relaxed_in": "r²SCAN+rVV10", "starting_structure": "a calculated one from the Materials Project"}, "values": {"band_gap_by_B3LYP_in_eV": 2.49}, "notes_on_the_results": {"notes": ["Band gap (B3LYP): 2.49 eV, direct, at Γ. r²SCAN+rVV10's own gap is 1.55 eV, and direct."]}, "run_times": {"this_calculation": ["B3LYP single point with band energies (9 atoms, 3×3×3 k-mesh, bands at 3 k-points): 11 s on 16 vCPUs (AMD EPYC)."]}}